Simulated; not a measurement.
{"formula": "MgVRhIr", "space_group": "P4mm", "property": "surface energy and work function", "of": {"face": "(0 0 1)", "terminations": ["Mg, with Rh at 1.79 Å beneath it as cut", "Ir, with V at 1.55 Å beneath it as cut"]}, "method": {"name": "r²SCAN on a slab", "program": "dft", "known_error": "In our r²SCAN tests on four faces of Fe and Ni, work functions were 0.25 to 1.0 eV too low, and Fe's mean surface energy matched measurement; other magnets' are untested."}, "notes": ["The slab was started in the crystal's magnetic order, and no other was tried at the face.", "The surface stress is rough: in our test on one face of a metal, it went from 0.8 to 1.9 N/m with the mesh and the thickness.", "The moments are sizes, for each element's outermost atoms, however deep those lie. Each is within a sphere whose radius is about 0.4 of its atom's shortest bond, so a change in that bond at the face changes the value by that alone.", "The cut breaks 47.1 Mg–Ir (2.76 Å) bonds per nm², for the two new faces together.", "The slab's two sides differ, so its energy and stress are their means, and any pair of numbers is in the order of the terminations.", "The slab is bare and stoichiometric. A learned potential (PET-OMat) chose its cut and starting positions, from which r²SCAN relaxed it, with its middle held. A reconstruction may have been missed, and no other thickness was tried.", "The values leave out spin–orbit coupling.", "The remaining notes are on the crystal's structure and ground state.", "r²SCAN can give a metal moments that are too large, or that the real one lacks, and can choose the wrong order."], "caution": "Some of these results are doubtful; see the notes after them.", "values": {"mean_surface_energy_J_per_m2": 1.92, "work_function_eV": [3.49, 4.92], "mean_tensile_surface_stress_averaged_over_directions_N_per_m": 1.3, "outer_atoms_move_out_from_slab_middle_A": [{"Mg": -0.08}, {"Ir": -0.07}], "moment_within_spheres_of_topmost_atoms_μB": [{"V": 0.89}, {"V": 0.55}], "their_moment_within_spheres_in_the_crystal_μB": [{"V": 0.78}, {"V": 0.78}]}, "structure": {"cell": {"a": 2.915, "c": 6.735}, "sites": [["Mg", "1a", 0, 0, 0], ["V", "1a", 0, 0, 0.4986], ["Rh", "1b", 0.5, 0.5, 0.2663], ["Ir", "1b", 0.5, 0.5, 0.7283]], "relaxed_in": "r²SCAN", "starting_structure": "a calculated one from the Alexandria database", "slab": {"atoms": 8, "thickness_A": 13.5, "surface_cell": {"a": 2.92, "b": 2.92, "gamma": 90.0}}}, "ground_state": {"method": "r²SCAN", "program": "dft", "energy_above_hull_meV_per_atom": 35, "magnetic_order": "ferromagnetic", "kind_of_order_is_decided_in_this_method": false}, "notes_on_the_results": {"notes": ["Those differ slightly, which adds to the error of any difference between the runs, and can by itself fail a check.", "Another cut of this face gives 1.89 J/m², as the mean of its two sides.", "The remaining notes are on the crystal's structure and ground state.", "The magnetic order is undecided, since the lowest states are too close to rank with confidence."]}, "run_times": {"this_property": ["The learned potential PET-OMat, first guess at the structure, which DFT may not use (4 atoms): 10 s on 4 vCPUs (Intel Xeon).", "The learned potential PET-OMat, screening and relaxations of candidate slabs, 3 runs (at most 96 atoms): from 31 s (1 face) to 2.8 min (14 faces) on 16 vCPUs, summing to 4.0 min.", "r²SCAN relaxation in a fixed cell, 6 runs (spin-polarised, cell with vacuum): from 22 s (8 atoms, 169 k-points, 4 steps) to 4.4 min (32 atoms, 39 k-points, 6 steps) on 16 vCPUs, summing to 9.1 min.", "r²SCAN single point, 4 runs (spin-polarised): from 47 s (4 atoms, 3,610 k-points) to 2.3 min (4 atoms, 3,800 k-points) on 4 vCPUs (Intel Xeon), summing to 5.1 min.", "r²SCAN single point, 8 runs (spin-polarised): from 24 s (8 atoms, 1,900 k-points) to 2.8 min (32 atoms, 76 k-points, cell with vacuum) on 16 vCPUs (AMD EPYC), summing to 9.4 min.", "r²SCAN relaxation in a fixed cell, 2 runs (16 atoms, 78 k-points, spin-polarised, cell with vacuum, 4 steps): 5.4 to 6.0 min each on 16 vCPUs (AMD EPYC).", "Together these used 9.4 vCPU-hours.", "These runs were for 6 cuts of its faces together."]}}